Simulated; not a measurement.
{"formula": "MnNi2ZnN", "space_group": "P4/mmm", "property": "magnetic ground state among collinear orders", "method": {"name": "r²SCAN", "program": "dft", "known_error": "On metals of V to Ni other than oxides and halides in our tests, it told rightly whether a magnet has a net moment or is an antiferromagnet in 82 of 96, made strong magnets' net moments 14% too large on average, and gave moments to 13 of 22 that have no magnetic order. Its competing phases and elements may have used any of our builds. Put on one zero, their energies agreed within 0.13 meV per atom in nine of ten, but about one magnetic run in fifty ended in another state."}, "notes": ["The moments are spins alone, and a site's is that within a sphere whose radius is about 0.4 of its atom's shortest bond.", "Plain r²SCAN's moments in the antiferromagnetic metals that we tested were about right where the measured ones are large, but 1 to 2 μB too high where those are about 2 μB or less. Plain r²SCAN also gives moments, small or large, to many metals that have no magnetic order."], "caution": "Some of these results are doubtful; see the notes after them.", "values": {"magnetic_order": "antiferromagnetic", "kind_of_order_is_decided_in_this_method": true, "net_moment_μB_per_formula_unit": 0.0, "site_moments_μB": {"Mn": [2.9, -2.9]}, "list_of_orders": [{"order": "the ground state's order (spins opposed in none of the Mn–Mn pairs at 3.79 Å and all at 3.83 Å)", "energy_meV_per_magnetic_atom": -85}, {"order": "spins opposed in 3/4 of the Mn–Mn pairs at 3.79 Å and none at 3.83 Å", "energy_meV_per_magnetic_atom": -79}, {"order": "spins opposed in 1/4 of the Mn–Mn pairs at 3.79 Å and all at 3.83 Å", "energy_meV_per_magnetic_atom": -74}, {"order": "spins opposed in half of the Mn–Mn pairs at 3.79 Å and none at 3.83 Å", "energy_meV_per_magnetic_atom": -73}, {"order": "parallel spins", "energy_meV_per_magnetic_atom": 0}]}, "structure": {"cell": {"a": 3.798, "c": 3.797}, "sites": [["Mn", "1a", 0, 0, 0], ["Ni", "2e", 0, 0.5, 0.5], ["Zn", "1c", 0.5, 0.5, 0], ["N", "1b", 0, 0, 0.5]], "relaxed_in": "r²SCAN", "starting_structure": "a calculated one from the Alexandria database"}, "ground_state": {"method": "r²SCAN", "program": "dft", "energy_above_hull_meV_per_atom": 82}, "notes_on_the_results": {"notes": ["By their coarse meshes of k-points, the list's energies can be several meV off.", "Spins are opposed in 1/3 of the Mn–Mn pairs at 3.80 Å and in 2/3 at 5.37 Å. The spins form alternating (001) layers, 3.8 Å apart. The pairs that N bridges at over 140° are Mn–N–Mn at 3.80 Å (180°), all opposed.", "This is the lowest state found from eight collinear starts. The list's distances and energies, per Mn, are from rougher runs with fewer k-points, on the structure relaxed from parallel spins. With the two compared states relaxed and with the full k-points, this state lies 85 meV per Mn below parallel spins. The list leaves out further states, from −73 up."]}}